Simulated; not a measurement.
{"formula": "SrGa2H2", "space_group": "P-3m1", "property": "plasma frequency and Fermi velocity", "method": {"name": "r²SCAN", "program": "The DFT code and BoltzTraP2 26.3.1", "known_error": "In our tests on 28 metals, its plasma frequencies missed the measured ones by 13% in the median and were mostly too high, most of all in the magnets Fe and FeSn, at 1.7 and 2.6 times the measured."}, "notes": ["BoltzTraP2 interpolated the bands from 809 irreducible k-points. The sums over the Fermi surface are at 300 K, without spin–orbit coupling. The plasma frequency is Drude's, unscreened. All electrons are taken to have one mean free path λ, which isn't calculated. Correlations that make electrons heavier are left out."], "caution": "Some of these results are doubtful; see the notes after them.", "structure": {"cell": {"a": 4.375, "c": 4.722}, "sites": [["Sr", "1a", 0, 0, 0], ["Ga", "2d", "1/3", "2/3", 0.4636], ["H", "2d", "1/3", "2/3", 0.1089]], "relaxed_in": "r²SCAN", "starting_structure": "a measured one, of the deuterated compound, from the Crystallography Open Database"}, "values": {"plasma_frequency_eV": 1.23, "rms_fermi_velocity_1e5_m_per_s": 5.1, "resistivity_times_mean_free_path_1e-16_ohm_m2": 180, "lowest_plasma_frequency_eV": 1.04, "highest_plasma_frequency_eV": 1.31, "resistivity_times_mean_free_path_along_best_axis_1e-16_ohm_m2": 169, "resistivity_times_mean_free_path_along_worst_axis_1e-16_ohm_m2": 204}, "ground_state": {"method": "r²SCAN", "program": "dft", "energy_above_hull_meV_per_atom": 0, "magnetic_order": "none"}, "notes_on_the_results": {"notes": ["The plasma frequency is 1.31 eV in the ab plane and 1.04 along c, with a root mean square of 1.23.", "The resistivity times λ is 169 × 10⁻¹⁶ Ω m² in the ab plane and 204 along c, with a harmonic mean of 180.", "In this method it has few carriers, whose number rests on a slight overlap of the bands, so these figures are only rough."]}, "run_times": {"this_property": ["r²SCAN single point with band energies, 4 runs (5 atoms, 9×9×9 k-mesh): from 8 s (bands at 120 k-points) to 10 s (bands at 320 k-points) on 4 vCPUs (AMD EPYC), summing to 35 s.", "r²SCAN single point with band energies (5 atoms, 9×9×9 k-mesh, bands at 809 k-points): 5 s on 16 vCPUs (AMD EPYC).", "BoltzTraP2, band interpolation and Boltzmann transport, 3 runs (5 atoms, 3 bands): from 6 s (120 irreducible k-points) to 10 s (809 irreducible k-points) on 4 vCPUs (AMD EPYC), summing to 23 s.", "Together these used 5.2 vCPU-minutes."]}}